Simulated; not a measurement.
{"formula": "SbICl4", "space_group": "P1", "property": "Mössbauer parameters", "of": {"nucleus": "121Sb"}, "method": {"name": "r²SCAN+rVV10", "program": "dft", "known_error": "In our tests its isomer shifts missed 16 measured ones by 0.5 mm/s on average, and its quadrupole couplings missed 83 measured ones of various elements, three of them Sb's, by 10% in the median."}, "notes": ["The parameters are for atoms at rest. Velocities are for the γ ray of 37.13 keV. The coupling is eQVzz, for the ground level's tabulated quadrupole moment Q of −543 mb (Stone, IAEA, INDC(NDS)-0833, 2021).", "The isomer shift is against InSb, from the density at the nucleus by a straight line that is fitted to the measured shifts of 16 sites. In our tests that line put InSb itself at +0.47 mm/s, and not at zero. How well it ranks similar crystals hasn't been tested.", "Spin–orbit coupling is left out, which can move the gradients at and beside Sb and I. In our tests it moved some heavy elements' by next to nothing, and Bi's in Bi₂Se₃ by over half."], "caution": "The crystal's structure or ground state is in some doubt; see the notes after the results.", "structure": {"cell": {"a": 5.05, "b": 6.043, "c": 7.637, "alpha": 90.65, "beta": 106.31, "gamma": 112.6}, "sites": [["Sb", "1a", 0, 0, 0], ["I", "1a", 0.0776, 0.6175, 0.5438], ["Cl", "1a", 0.2932, 0.179, 0.3058], ["Cl", "1a", 0.5743, 0.7299, 0.0747], ["Cl", "1a", 0.6018, 0.753, 0.5714], ["Cl", "1a", 0.7838, 0.2883, 0.9305]], "relaxed_in": "r²SCAN+rVV10", "starting_structure": "a calculated one from the Alexandria database"}, "values": {"sites": {"Sb": {"isomer_shift_mm_per_s": -5.37, "quadrupole_coupling_mm_per_s": 11.55, "Vzz_1e21_V_per_m2": -26.4, "asymmetry": 0.13, "Vzz_axis": "at 59° to its shortest bond (to Cl)"}}}, "ground_state": {"method": "r²SCAN+rVV10", "program": "dft", "energy_above_hull_meV_per_atom": 95, "magnetic_order": "none"}, "notes_on_the_results": {"notes": ["By Löwdin's projections, Sb's valence shell holds 1.83 s and 2.08 p electrons, of which the p orbital along the axis of Vzz holds 0.87 electrons, and the two across it 0.60 each on average. These counts move charge from anions to cations, so they compare only between sites with like neighbours, and to about 0.03 electron. In our tests such counts followed large changes of a gradient, but not always those of about 10%. In a few test crystals an s electron was worth about −19 mm/s of shift, and a p electron +1.", "The remaining notes are on the crystal's structure and ground state.", "The crystal's relaxation moved far from the starting structure.", "In our tests on crystals of molecules, so narrow a gap in r²SCAN+rVV10 was typically 25 to 40% narrower than HSE06's, which may itself be too narrow."]}, "run_times": {"this_property": ["r²SCAN+rVV10 single point with electric field gradients (6 atoms, 192 k-points): 12 s on 16 vCPUs (Intel Xeon).", "r²SCAN+rVV10 single point (6 atoms, 192 k-points): 14 s on 16 vCPUs (Intel Xeon).", "Together these used 6.9 vCPU-minutes."]}}